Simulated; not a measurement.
{"formula": "CsCuCl3", "space_group": "C2/m", "property": "refractive index and optical absorption", "method": {"name": "r²SCAN+rVV10 by independent particles, moved to HSE06's gap, without excitons, local fields, phonons or spin–orbit coupling", "program": "dft", "known_error": "We have no test on magnets, and in our tests on 54 other crystals with direct gaps over 1.2 eV, it missed the refractive index measured below the gap by 3% on average."}, "notes": ["The onsets share the error of HSE06's gap. In our tests on 44 magnetic insulators of 3d metals, HSE06 missed the measured gap, mostly an edge of absorption, by 0.7 eV on average, and was usually too wide.", "Coordinates of k are in the reciprocal axes of the conventional cell.", "The remaining notes are on the crystal's structure and ground state.", "Without a U, the gap in r²SCAN+rVV10 of a compound with moments on an open d shell can be several times too narrow.", "r²SCAN+rVV10 can choose the wrong magnetic order, or give one to a crystal that really has none."], "caution": "Some of these results are doubtful; see the notes after them.", "values": {"refractive_index_at_long_wavelengths": 1.82, "electronic_permittivity": 3.32, "refractive_index_at_589_nm": 1.9, "refractive_index_at_589_nm_by_polarisation": {"at 32° from a": 1.84, "along b": 1.88, "at 35° from c": 1.99}, "birefringence_at_long_wavelengths": 0.11, "birefringence_at_589_nm": 0.151, "abbe_number": null, "onset_of_direct_absorption_at_1_per_μm_eV": 2.56, "onset_above_band_gap_eV": 0.12, "onset_of_direct_absorption_at_10_per_μm_eV": 2.83, "direct_absorption_at_589_nm_per_μm": 0, "efficiency_of_an_ideal_solar_cell_0.5_μm_thick_by_direct_absorption_percent": 9.4}, "measured": ["Measured on CsCuCl3 (P6122): refractive index 1.75 (powder, at 589 nm, in the basal plane, grain immersion)."], "structure": {"cell": {"a": 12.328, "b": 7.062, "c": 6.015, "beta": 93.5}, "sites": [["Cs", "4i", 0.3326, 0, 0.2472], ["Cu", "2a", 0, 0, 0], ["Cu", "2c", 0, 0, 0.5], ["Cl", "4i", 0.1601, 0, 0.7098], ["Cl", "8j", 0.0768, 0.2328, 0.2321]], "relaxed_in": "r²SCAN+rVV10", "starting_structure": "a calculated one from the Materials Project"}, "ground_state": {"method": "r²SCAN+rVV10", "program": "dft", "energy_above_hull_meV_per_atom": 6, "magnetic_order": "ferromagnetic"}, "notes_on_the_results": {"notes": ["Every transition is moved up by 1.84 eV, which makes the least direct gap 2.46 eV, as in HSE06. That is also its band gap, to within 0.02 eV.", "The transition across r²SCAN+rVV10's least direct gap, at the zone-boundary point k = (1, 0, 0), is forbidden or nearly so: its Kane energy 2|p|²/m is under 0.01 eV. The first transition at that point whose mean Kane energy is 1 eV or more lies 2.86 eV higher.", "Some polarisation reaches 1 per μm at 2.54 eV, and at 2.66 eV all of them do, a spread of 0.12 eV. The first polarisation lies at 39° from a and the last at 32° from c, 86° apart.", "Up to 9 eV, the mean ε₂, smoothed by 0.1 eV, has peaks of 1.3 at 2.9 eV, 1.7 at 3.9 eV and 1.6 at 5.1 eV.", "The mean index rises by 0.1573 from 656 to 486 nm, for an Abbe number of 5.7, which doesn't count, since the crystal absorbs at or near those wavelengths.", "Sunlight (AM1.5G) offers 6.9 mA/cm² above the band gap of 2.44 eV, of which a film 500 nm thick on a mirror, with no reflection at its front, absorbs 4.8. With only the radiative loss of a perfect absorber with that gap, a film's efficiency would be 9.4%. That is as uncertain as the absorption near the edge.", "The shift exceeds the gap that it corrects, so the strength of the absorption near the edge is uncertain. Where that absorption is strong, the index is uncertain too, even at long wavelengths. In a magnet one shift for all transitions is crude, and those within an ion's own shell, which colour many such crystals, are missing.", "The remaining notes are on the crystal's structure and ground state.", "The crystal's relaxation began in space group P6_3mc with 10 atoms in the primitive cell, and didn't keep that symmetry.", "The crystal lies 6 meV per atom above another structure of this formula, a measured one (COD 1539944) in space group P6_122."]}, "run_times": {"this_property": ["HSE06 single point with band energies (10 atoms, 30 k-points, bands at 4 k-points, spin-polarised): 33 s on 16 vCPUs (AMD EPYC).", "r²SCAN+rVV10 single point with independent-particle optics (10 atoms, 144 k-points, 36-point k-mesh for the optics, 98 bands, k·p interpolation between the k-points, spin-polarised): 30 s on 16 vCPUs (AMD EPYC).", "r²SCAN+rVV10 single point with independent-particle optics (10 atoms, 144 k-points, 1 k-point for the optics, 16 empty bands, spin-polarised): 39 s on 16 vCPUs (AMD EPYC).", "Together these used 27 vCPU-minutes."]}}